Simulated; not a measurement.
{"formula": "Cs2Au2Se3", "space_group": "C2/c", "property": "electronic permittivity and Born charges", "method": {"name": "HSE06 perturbation theory, with the ions held, on the structure from r²SCAN+rVV10", "program": "dft", "known_error": "In our tests of HSE06 on 19 crystals without moments, the electronic permittivity was typically 2% from the measured one, and at worst 35% too low."}, "notes": ["The indices and the reflectance, at normal incidence, hold well below the gap and above the vibrations, and the polarisability is by Clausius and Mossotti's relation. A single permittivity is a mean over directions, and the single index and the reflectance follow from the mean electronic permittivity. The principal indices are listed lowest first, and the birefringence is their spread.", "Tensors have x along a and y in the plane of a and b, and a Born tensor is that of the atom at its site's listed position, with a row for each direction of the field. An element's sites are numbered in the structure's order.", "The structure's stability wasn't tested in HSE06.", "The values leave out spin–orbit coupling.", "The remaining notes are on the crystal's structure and ground state.", "The gap in r²SCAN+rVV10 is typically 20 to 30% too narrow, by our tests."], "structure": {"cell": {"a": 9.66, "b": 13.333, "c": 7.178, "beta": 89.56}, "sites": [["Cs", "8f", 0.2282, 0.3929, 0.1353], ["Au", "8f", 0.0664, 0.2021, 0.4566], ["Se", "4e", 0, 0.0675, 0.25], ["Se", "8f", 0.1107, 0.3413, 0.6654]], "relaxed_in": "r²SCAN+rVV10", "starting_structure": "a measured one from the Crystallography Open Database"}, "values": {"electronic_permittivity": 5.04, "refractive_index": 2.25, "principal_refractive_indices": [2.072, 2.257, 2.395], "birefringence": 0.322, "reflectance_below_the_gap": 0.147, "electronic_polarisability_Å3_per_formula_unit": 31.7, "electronic_permittivity_tensor": [[5.5, 0, -0.31], [0, 4.29, 0], [-0.31, 0, 5.33]], "born_charges_e": [{"site": "Cs", "mean": 1.4, "tensor": [[1.4, 0.04, 0.02], [0.19, 1.41, 0.11], [0.09, -0.06, 1.38]]}, {"site": "Au", "mean": 0.05, "tensor": [[-0.46, 0.45, 0.18], [0.22, 0.32, 0.57], [0.3, 0.89, 0.31]]}, {"site": "Se1", "mean": -1.46, "tensor": [[-1.36, 0, -0.28], [0, -1.56, 0], [-0.34, 0, -1.45]]}, {"site": "Se2", "mean": -0.72, "tensor": [[-0.26, -0.47, -0.06], [-0.13, -0.94, -0.01], [-0.22, -0.06, -0.96]]}]}, "ground_state": {"method": "r²SCAN+rVV10", "program": "dft", "energy_above_hull_meV_per_atom": 10, "magnetic_order": "none"}, "run_times": {"this_property": ["HSE06 single point (14 atoms, 12 k-points): 53 s on 16 vCPUs (Intel Xeon).", "HSE06 DFPT permittivity and Born charges with their ground state (14 atoms, 12 k-points, further k-points of its own for the field's response): 2.1 min on 32 vCPUs (Intel Xeon).", "Together these used 82 vCPU-minutes."]}}